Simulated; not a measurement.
{"formula": "K2SrCr2O8", "space_group": "R-3m", "property": "orbital make-up of the electronic states", "method": {"name": "r²SCAN, with Löwdin's projections of the states", "program": "our DFT code", "known_error": "In our tests on 61 crystals, our DFT code and VASP agreed within 0.05 eV on a centre and 1 point on a share nine times in ten, but another choice of orbitals often changes a share by 10 to 60% of itself, and typically moves a centre by 0.1 eV, or by 0.3 for an early metal's d and 0.7 for a metal's p."}, "notes": ["Our DFT code projects the states on free atoms' orbitals, made orthogonal by Löwdin's method, and our own script averages over energy, so counts and shares are approximate.", "A shell's centre is the mean energy of the middle 80% of its filled states, over all its element's atoms, and its marks are the means around their 10% and 90% points. Its count includes its share of the bonds, so a formally empty shell has one too.", "What a shell has below the lowest energy that is counted, as in the 2s bands of N, O and F, is left out, so its count can be short.", "Energies are from the valence-band top, and states are counted down to −12 eV, or −17 for K 3p. A shell may have gaps between its marks, so its centre is a mean and needn't be a level. Weight in a distant band can pull a mark far out, and the centre too.", "The shares of the highest filled and the lowest empty state are means over any states that are degenerate with them. Those within 0.3 eV can differ, since a flatter band nearby can outweigh that state.", "The rest of the states lies in shells that aren't named, such as most elements' outer s, or in no orbital, as between the atoms. Most metals' empty p shells aren't projected on, so their neighbours' counts and shares take in part of that weight.", "The empty d shell of Sr is projected on for the shares, and not for the counts.", "The d shell of Sr is wide enough to take in part of the neighbours' states, so its weight in the filled states can be too high.", "The remaining notes are on the crystal's structure and ground state.", "In a chromate or an alkali metal's vanadate, the gap in r²SCAN can be too wide, as four were by 15 to 23% in our tests."], "values": {"filled_shells": {"K 3p": {"electrons_per_atom": 6.0, "centre_eV": -10.81, "lower_mark_eV": -11.0, "upper_mark_eV": -10.7}, "Cr 3d": {"electrons_per_atom": 3.9, "centre_eV": -3.44, "lower_mark_eV": -3.8, "upper_mark_eV": -3.1}, "O 2p": {"electrons_per_atom": 4.8, "centre_eV": -1.82, "lower_mark_eV": -3.6, "upper_mark_eV": -0.3}}, "shares_within_0.3_eV_of_the_valence_band_top_percent": {"O 2p": 99, "the rest": 1}, "shares_within_0.3_eV_of_the_conduction_band_bottom_percent": {"Cr 3d": 54, "O 2p": 37, "Sr 4d": 1, "the rest": 7}, "shares_of_the_highest_filled_state_percent": {"O 2p": 99, "the rest": 1}, "shares_of_the_lowest_empty_state_percent": {"Cr 3d": 55, "O 2p": 32, "Sr 4d": 1, "the rest": 12}}, "structure": {"cell": {"a": 5.641, "c": 21.059}, "sites": [["K", "6c", 0, 0, 0.1986], ["Sr", "3a", 0, 0, 0], ["Cr", "6c", 0, 0, 0.4011], ["O", "6c", 0, 0, 0.3238], ["O", "18h", 0.1591, 0.8409, 0.5735]], "relaxed_in": "r²SCAN", "starting_structure": "a calculated one from the Materials Cloud three-dimensional crystals database, as copied in the data set Massive Atomic Diversity"}, "ground_state": {"method": "r²SCAN", "program": "our DFT code", "energy_above_hull_meV_per_atom": 0, "magnetic_order": "none"}, "notes_on_the_results": {"notes": ["The highest energy at which K 3p holds most of the states is −10.66 eV, and the next band begins 6.50 eV above that."]}, "run_times": {"this_property": ["Our DFT code, r²SCAN single point with density of states, 2 runs (13 atoms, 6×6×6 k-mesh, 12×12×12 k-mesh for the density of states): 14 to 16 s each on 16 vCPUs (AMD EPYC).", "Of these, the runs added for the analysis of the shells (methods run: r²SCAN) used 3.7 vCPU-minutes.", "Of these, the runs added for the analysis of the band edges (methods run: r²SCAN) used 4.3 vCPU-minutes.", "A calculation may also rest on runs that weren't added for it."]}}